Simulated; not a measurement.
{"material": "amorphous Ga₀.₈Mg₀.₂O₁.₄ on Si", "family": "amorphous insulators on silicon, germanium and other cubic channels", "design": {"channel": "Si", "host": "Ga", "guest": "Mg", "share": 0.2, "nitrogen": 0}, "what": "one cell of amorphous Ga₀.₈Mg₀.₂O₁.₄", "formula": "Ga40Mg10O70", "method": "Quenched from the melt with the learned potential PET-MAD, which also gave the vibrations, and relaxed with its cell in r²SCAN (our DFT code). The gap with vibrations is from one snapshot, so its difference from the gap at rest is noisy. A gap is at Γ. It passes over one filled level for every 20 anions, and up to as many empty ones that are spread over fewer than ten atoms. The optical permittivity is from r²SCAN in VASP.", "check_against_measurements": {"summary": "This method failed its check, against internal photoemission from one group on 12 channels and photoemission from seven groups on silicon. Between channels, a change in the insulator's conduction edge over the channel's valence edge was 0.68 eV off (root mean square), where 0.5 was allowed and predicting no change gives 0.70. A change of insulator was 0.69 eV off for electrons, against 0.64, and 0.87 for holes, against 0.92. Without silica, both were about twice as far off as predicting no change. Against internal photoemission, the conduction edges of insulators other than silica lay 0.5 eV too low on silicon, on average, and 0.5 eV too high on germanium. Barriers for holes were 0.7 eV too high on average, and Al₂O₃'s and HfO₂'s on silicon 0.9 to 2.3 eV too high. Nine of the alloy channels weren't compared, SiGe among them. The channel's gap, which the barrier for electrons subtracts, is unchecked, as are the density, the permittivity and the bonds.", "properties": {}}, "caveats": ["By our own rule, a cell is partly crystallised if its cations' strongest Bragg peak is over half a perfect crystal's. Glassy ones have 0.15 to 0.4 of it, and some lie between.", "The hybrid's gaps of these glasses can miss those of real films by about 2 eV either way. Silica's is 9.9 eV against a measured 8.9 (Afanas'ev and Stesmans, 2000)."], "quench_ps": 13.8, "partly_crystallised": false, "density_g_cm3": 4.593, "optical_permittivity_zz": 3.238, "gap_ev": {"r2scan": 2.916, "hse06": 4.067, "dielectric_dependent_pbe0": 5.4, "dielectric_dependent_pbe0_with_vibrations": 5.156}, "cations": {"Ga": {"anions_around": 4.425, "median_bond_angstrom": 1.881}, "Mg": {"anions_around": 4.7, "median_bond_angstrom": 2.021}}, "largest_force_left_ev_angstrom": 0.05, "structure_from_learned_potential": {"lattice_angstrom": [[11.492, 0.0, 0.0], [0.0, 11.492, 0.0], [0.0, 0.0, 11.492]], "sites_fractional": [["O", 0.4399, 0.1533, 0.4805], ["O", 0.6426, 0.8319, 0.5827], ["Mg", 0.3446, 0.3796, 0.189], ["O", 0.2891, 0.5024, 0.5381], ["O", 0.6901, 0.5317, 0.2738], ["Ga", 0.1228, 0.7245, 0.3809], ["Ga", 0.0995, 0.8881, 0.0158], ["O", 0.1326, 0.4114, 0.3294], ["O", 0.4937, 0.3656, 0.6222], ["Mg", 0.768, 0.5795, 0.1218], ["O", 0.1013, 0.5226, 0.8944], ["O", 0.9389, 0.4913, 0.13], ["Ga", 0.8753, 0.3254, 0.118], ["O", 0.6853, 0.9397, 0.079], ["Ga", 0.73, 0.6726, 0.8896], ["O", 0.1376, 0.7343, 0.0321], ["Ga", 0.5109, 0.4136, 0.7731], ["O", 0.4799, 0.1974, 0.7716], ["O", 0.0738, 0.5428, 0.6156], ["Ga", 0.6193, 0.133, 0.8321], ["Ga", 0.7314, 0.575, 0.4227], ["Mg", 0.006, 0.9581, 0.6996], ["Ga", 0.5653, 0.9632, 0.6337], ["Ga", 0.9911, 0.4794, 0.2821], ["Ga", 0.9888, 0.9902, 0.4002], ["O", 0.8283, 0.7415, 0.1602], ["O", 0.6116, 0.6731, 0.9993], ["O", 0.9084, 0.3412, 0.952], ["Ga", 0.3355, 0.5936, 0.675], ["O", 0.2831, 0.4582, 0.7547], ["Mg", 0.8089, 0.8204, 0.7207], ["O", 0.0582, 0.1254, 0.7347], ["O", 0.2191, 0.9182, 0.1251], ["Ga", 0.7078, 0.8699, 0.4373], ["O", 0.181, 0.7589, 0.5285], ["Ga", 0.3265, 0.8304, 0.5516], ["Mg", 0.4685, 0.661, 0.9055], ["O", 0.3302, 0.9184, 0.4174], ["O", 0.8453, 0.1597, 0.102], ["O", 0.1249, 0.1071, 0.0277], ["Ga", 0.1188, 0.2426, 0.2989], ["Ga", 0.9469, 0.4465, 0.6084], ["Ga", 0.5881, 0.3417, 0.0034], ["Ga", 0.8024, 0.3211, 0.4274], ["O", 0.2238, 0.6988, 0.7494], ["Ga", 0.2737, 0.0645, 0.1247], ["O", 0.6197, 0.1773, 0.9882], ["O", 0.5044, 0.341, 0.148], ["O", 0.0574, 0.3272, 0.579], ["O", 0.4197, 0.7061, 0.5886], ["Ga", 0.8016, 0.3416, 0.8297], ["O", 0.0335, 0.2711, 0.1493], ["Ga", 0.366, 0.2024, 0.8916], ["Ga", 0.1868, 0.6599, 0.9037], ["Ga", 0.9879, 0.094, 0.1302], ["O", 0.3875, 0.0558, 0.2568], ["O", 0.2502, 0.2205, 0.1943], ["O", 0.1936, 0.1792, 0.4292], ["O", 0.9913, 0.6289, 0.3442], ["O", 0.3954, 0.4381, 0.3361], ["Ga", 0.6338, 0.3824, 0.244], ["Ga", 0.262, 0.5109, 0.3789], ["O", 0.4415, 0.8054, 0.1821], ["Ga", 0.1442, 0.0868, 0.8591], ["O", 0.7171, 0.3823, 0.1031], ["O", 0.0373, 0.8478, 0.3295], ["O", 0.8379, 0.98, 0.6805], ["O", 0.8247, 0.5709, 0.9582], ["O", 0.3912, 0.1259, 0.0324], ["O", 0.6481, 0.3954, 0.8619], ["Ga", 0.8239, 0.8578, 0.0485], ["O", 0.5734, 0.9839, 0.7972], ["O", 0.7517, 0.1975, 0.7698], ["O", 0.8089, 0.8142, 0.8983], ["Ga", 0.4488, 0.9052, 0.2998], ["Ga", 0.8947, 0.7697, 0.3019], ["O", 0.4348, 0.365, 0.9163], ["O", 0.3024, 0.0592, 0.8338], ["Ga", 0.9628, 0.4971, 0.962], ["O", 0.863, 0.4464, 0.7361], ["O", 0.0931, 0.9318, 0.8635], ["O", 0.2165, 0.2702, 0.8993], ["O", 0.258, 0.2456, 0.6405], ["Mg", 0.5516, 0.8292, 0.0523], ["Ga", 0.4144, 0.2261, 0.6206], ["Ga", 0.0891, 0.6956, 0.653], ["O", 0.0303, 0.0979, 0.2861], ["Ga", 0.1119, 0.1708, 0.5871], ["Ga", 0.703, 0.0937, 0.1114], ["Ga", 0.1614, 0.2761, 0.0539], ["Ga", 0.1926, 0.4025, 0.6304], ["O", 0.5807, 0.9452, 0.3772], ["O", 0.4034, 0.9337, 0.6533], ["O", 0.639, 0.3239, 0.3959], ["Mg", 0.5989, 0.1271, 0.4068], ["Ga", 0.7903, 0.1171, 0.6298], ["O", 0.4868, 0.5765, 0.7538], ["O", 0.2406, 0.6533, 0.3011], ["Ga", 0.4081, 0.9414, 0.8207], ["O", 0.3252, 0.5966, 0.9568], ["O", 0.9594, 0.9397, 0.0837], ["O", 0.884, 0.3496, 0.2925], ["O", 0.0578, 0.0212, 0.5378], ["O", 0.9711, 0.7888, 0.6774], ["Ga", 0.2698, 0.4435, 0.9184], ["Mg", 0.5052, 0.4349, 0.4691], ["O", 0.8413, 0.4694, 0.4851], ["O", 0.6291, 0.1503, 0.2381], ["O", 0.2324, 0.4184, 0.074], ["Ga", 0.318, 0.085, 0.4048], ["O", 0.7012, 0.6837, 0.7353], ["O", 0.6411, 0.0862, 0.5698], ["Ga", 0.58, 0.6732, 0.6322], ["Mg", 0.2787, 0.7508, 0.1458], ["Mg", 0.4818, 0.17, 0.1648], ["O", 0.4333, 0.8268, 0.9213], ["O", 0.8526, 0.2024, 0.5136], ["O", 0.7771, 0.7262, 0.4083], ["O", 0.8375, 0.9377, 0.3716], ["O", 0.6022, 0.5692, 0.5132]]}, "structure_after_r2scan": {"lattice_angstrom": [[11.252, -0.037, -0.359], [-0.037, 11.647, -0.028], [-0.359, -0.028, 11.466]], "sites_fractional": [["O", 0.4459, 0.1691, 0.4674], ["O", 0.6389, 0.8289, 0.602], ["Mg", 0.3424, 0.395, 0.1833], ["O", 0.2871, 0.5025, 0.5363], ["O", 0.6964, 0.5512, 0.2705], ["Ga", 0.1198, 0.721, 0.3755], ["Ga", 0.0935, 0.8854, 0.0046], ["O", 0.1385, 0.4145, 0.329], ["O", 0.4995, 0.3636, 0.6243], ["Mg", 0.7715, 0.5863, 0.1179], ["O", 0.095, 0.5238, 0.8884], ["O", 0.9404, 0.4898, 0.1394], ["Ga", 0.8746, 0.3254, 0.1236], ["O", 0.6813, 0.9436, 0.081], ["Ga", 0.7327, 0.6748, 0.889], ["O", 0.1385, 0.7351, 0.0265], ["Ga", 0.5121, 0.4156, 0.7745], ["O", 0.4788, 0.1903, 0.7766], ["O", 0.0684, 0.54, 0.6228], ["Ga", 0.6193, 0.1231, 0.8378], ["Ga", 0.7352, 0.5885, 0.4256], ["Mg", 0.0053, 0.9551, 0.6763], ["Ga", 0.5558, 0.9538, 0.6493], ["Ga", 0.9872, 0.4791, 0.2972], ["Ga", 0.0057, 0.9876, 0.3838], ["O", 0.825, 0.7481, 0.1584], ["O", 0.6188, 0.6761, 0.0003], ["O", 0.9134, 0.3451, 0.9564], ["Ga", 0.3322, 0.5938, 0.6754], ["O", 0.2831, 0.4566, 0.7505], ["Mg", 0.8049, 0.8139, 0.7168], ["O", 0.0483, 0.1232, 0.7205], ["O", 0.219, 0.9223, 0.1145], ["Ga", 0.7384, 0.8904, 0.4749], ["O", 0.1741, 0.7566, 0.5277], ["Ga", 0.3221, 0.8282, 0.5519], ["Mg", 0.4677, 0.6598, 0.9082], ["O", 0.3403, 0.9203, 0.4237], ["O", 0.8397, 0.1622, 0.1074], ["O", 0.1201, 0.1121, 0.0204], ["Ga", 0.1284, 0.247, 0.2942], ["Ga", 0.9481, 0.4386, 0.61], ["Ga", 0.5883, 0.3362, 0.0034], ["Ga", 0.7976, 0.3262, 0.4254], ["O", 0.2239, 0.6963, 0.7509], ["Ga", 0.2764, 0.0656, 0.1196], ["O", 0.6204, 0.178, 0.9897], ["O", 0.5012, 0.3501, 0.145], ["O", 0.0589, 0.322, 0.5677], ["O", 0.4159, 0.7037, 0.5891], ["Ga", 0.8048, 0.3269, 0.8312], ["O", 0.0365, 0.2703, 0.1484], ["Ga", 0.3657, 0.1998, 0.8909], ["Ga", 0.1888, 0.6559, 0.904], ["Ga", 0.9865, 0.0953, 0.122], ["O", 0.3867, 0.0516, 0.2595], ["O", 0.2618, 0.2278, 0.1932], ["O", 0.1986, 0.1807, 0.4279], ["O", 0.985, 0.6293, 0.3496], ["O", 0.4014, 0.4514, 0.3322], ["Ga", 0.6284, 0.4088, 0.2404], ["Ga", 0.267, 0.5174, 0.3763], ["O", 0.4492, 0.8114, 0.1969], ["Ga", 0.135, 0.0861, 0.8534], ["O", 0.7171, 0.3895, 0.1066], ["O", 0.043, 0.8453, 0.3156], ["O", 0.8246, 0.9676, 0.6204], ["O", 0.834, 0.5761, 0.9581], ["O", 0.3947, 0.1323, 0.0377], ["O", 0.6543, 0.3845, 0.8623], ["Ga", 0.8174, 0.8636, 0.0469], ["O", 0.5684, 0.9734, 0.8153], ["O", 0.7666, 0.1694, 0.7898], ["O", 0.8042, 0.8203, 0.8935], ["Ga", 0.4666, 0.9129, 0.3143], ["Ga", 0.8843, 0.7809, 0.3061], ["O", 0.4361, 0.3641, 0.9124], ["O", 0.2959, 0.0554, 0.8397], ["Ga", 0.9717, 0.4992, 0.9785], ["O", 0.8383, 0.3749, 0.6913], ["O", 0.0805, 0.9342, 0.8534], ["O", 0.2137, 0.2686, 0.8935], ["O", 0.2688, 0.2401, 0.6403], ["Mg", 0.551, 0.8269, 0.064], ["Ga", 0.4315, 0.2187, 0.6187], ["Ga", 0.0835, 0.6929, 0.6494], ["O", 0.047, 0.0934, 0.2749], ["Ga", 0.1208, 0.1674, 0.5824], ["Ga", 0.6931, 0.096, 0.1201], ["Ga", 0.1586, 0.2746, 0.0475], ["Ga", 0.2018, 0.3928, 0.6203], ["O", 0.599, 0.956, 0.4045], ["O", 0.3916, 0.9274, 0.6639], ["O", 0.6347, 0.3439, 0.3866], ["Mg", 0.6169, 0.1331, 0.4202], ["Ga", 0.7768, 0.1198, 0.635], ["O", 0.4894, 0.5766, 0.7569], ["O", 0.2421, 0.6582, 0.3003], ["Ga", 0.4006, 0.9367, 0.8318], ["O", 0.3289, 0.5871, 0.9567], ["O", 0.9584, 0.9437, 0.0725], ["O", 0.8905, 0.3427, 0.2991], ["O", 0.0734, 0.0167, 0.5285], ["O", 0.9666, 0.7888, 0.6705], ["Ga", 0.2665, 0.4387, 0.9117], ["Mg", 0.5117, 0.4333, 0.4713], ["O", 0.8468, 0.4737, 0.4771], ["O", 0.6236, 0.1475, 0.2463], ["O", 0.2213, 0.4194, 0.0646], ["Ga", 0.3214, 0.0837, 0.4037], ["O", 0.715, 0.6644, 0.7319], ["O", 0.611, 0.0942, 0.6091], ["Ga", 0.5805, 0.6702, 0.6317], ["Mg", 0.2793, 0.764, 0.1546], ["Mg", 0.4672, 0.1869, 0.188], ["O", 0.4224, 0.8206, 0.9317], ["O", 0.7899, 0.1858, 0.4918], ["O", 0.7841, 0.7394, 0.427], ["O", 0.8479, 0.9381, 0.3647], ["O", 0.6045, 0.573, 0.5097]]}, "run_times": ["r²SCAN and HSE06 on the channel's crystal in our DFT code (8 atoms): 26 s on 16 vCPUs (Intel Xeon).", "melt, quench and vibrations of the glass with PET-MAD, 6 runs (120 atoms): 1,311 to 3,586 s each on 4 vCPUs (AMD EPYC, Intel Xeon).", "r²SCAN relaxation of the glass in our DFT code, 6 runs (120 atoms): 123 to 498 s each on 16 vCPUs (AMD EPYC, Intel Xeon).", "levels of the glass in our DFT code, once with HSE06 and twice with dielectric-dependent PBE0, 6 runs (120 atoms): 364 to 600 s each on 16 vCPUs (AMD EPYC).", "melt and quench of the insulator on the channel with PET-MAD, 10 runs (236 atoms): 533 to 1,902 s each on 16 vCPUs (AMD EPYC, Intel Xeon).", "r²SCAN relaxation of the stack in our DFT code, 10 runs (236 atoms): 126 to 363 s each on 16 vCPUs (AMD EPYC, Intel Xeon)."]}